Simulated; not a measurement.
{"formula": "K3ErSi3O8(OH)2", "space_group": "Pnma", "property": "point defect", "of": {"defect": "F on O's site", "site": ["O", "4c", 0.2962, 0.25, 0.8351]}, "method": {"name": "r²SCAN supercell at one k-point, searched from several starting structures in PBEsol, corrected for its size, and set against HSE06's band edges", "program": "VASP 6.6.1, with our DFT code for the band edges and the permittivity, and pydefect 0.10.1 for the correction"}, "notes": ["Aligned by the mean electrostatic potential, HSE06's valence-band top lies 0.81 eV below r²SCAN's, and its conduction-band bottom 0.24 eV above r²SCAN's, whose gap is 5.49 eV with the supercell's settings. The 4f electrons of Er are held in the core, so any band edge, level or trapping that they would bring is left out. Unless it is said below, a deep level stays put while those edges move, so its depth changes by that edge's shift.", "The remaining notes are on the crystal's structure and ground state.", "Er is calculated as trivalent, with its 4f electrons held in the core, so their moment and levels are left out. Its PAW file is pslibrary's, regenerated with an added f projector that was set by agreement with VASP.", "The gap in r²SCAN is usually too narrow, but the 4f levels that are left out, above all Pr's and Tb's, can really lie inside a wide gap, and make the real one narrower still."], "caution": "Some of these results are doubtful; see the notes after them.", "structure": {"cell": {"a": 13.141, "b": 13.466, "c": 5.846}, "sites": [["K", "4c", 0.1273, 0.25, 0.0815], ["K", "8d", 0.1379, 0.0151, 0.4135], ["Er", "4c", 0.4596, 0.25, 0.9135], ["H", "8d", 0.0713, 0.0619, 0.8859], ["Si", "4c", 0.2474, 0.25, 0.5853], ["Si", "8d", 0.0986, 0.6035, 0.9126], ["O", "4c", 0.1261, 0.25, 0.5756], ["O", "4c", 0.2962, 0.25, 0.8351], ["O", "8d", 0.0313, 0.6307, 0.1354], ["O", "8d", 0.0429, 0.6305, 0.6765], ["O", "8d", 0.1305, 0.0166, 0.9133], ["O", "8d", 0.2128, 0.6532, 0.9336]], "relaxed_in": "r²SCAN", "starting_structure": "a calculated one from the Materials Project"}, "values": {"host_band_gap_eV": 6.53, "stable_charges": null, "transition_levels": [{"charges": "+1/0", "above_valence_band_eV": null, "below_conduction_band_eV": null}, {"charges": "0/-1", "above_valence_band_eV": null, "below_conduction_band_eV": null}], "formation_energy_with_fermi_level_at_valence_band_top_eV": {"+1": -2.18, "0": null, "-1": 8.22}, "formation_energy_with_fermi_level_in_mid_gap_eV": 1.08, "growth_for_these_energies": {"favours_the_defect": "most", "chemical_potentials_from_elements_at_0_K_eV": {"F": -3.79, "O": -2.27}, "in_equilibrium_with": ["H₂ gas at 1000 K and 1 bar", "solid K₃ErSi₃O₉ from OQMD", "solid K₂ErF₅ from the Materials Project", "solid K₂Si₇O₁₅ (structure by analogy)", "solid K₂Si₄O₉ from the Materials Project"]}, "unpaired_electrons": {"+1": 0, "0": 1, "-1": 0}}, "ground_state": {"method": "r²SCAN", "program": "our DFT code", "energy_above_hull_meV_per_atom": 0, "magnetic_order_without_4f_moments": "none"}, "notes_on_the_results": {"notes": ["Charges from +1 to −1 were calculated, in a supercell of 152 atoms whose images lie 11.7 Å apart. There, at one mean-value k-point, away from Γ, VASP relaxed 13 defect structures with PBEsol, and then, with r²SCAN, the best at each charge that the defect held. A relaxation stops, often at its first step in the second functional, once it is predicted to gain under 4 meV more in the first or 8 meV in the second, and that gain is counted. One that runs out of steps may have up to 50 meV left. The size correction (after Kumagai and Oba) uses a static permittivity of 6.5 to 12.2 by axis. Of three sites it is on the one that is lowest at a charge of +1, by 0.03 and 1.26 eV in PBEsol. Its other charges were started only there, and on another site its levels may differ. Of the six sites that O has, only three were calculated.", "The charges' crossing (+1/−1) lies 5.20 eV above the valence-band top.", "At a charge of +1, it has 1 Si at 1.66 Å and 1 Er at 2.41 Å, where O had 1 Si at 1.60 Å and 1 Er at 2.20 Å. At a charge of −1, it has 1 Er at 2.20 Å, 2 K at 2.51 to 2.60 Å and 1 O at 2.58 Å, where O had 1 Si at 1.60 Å, 1 Er at 2.20 Å and 1 K at 2.65 Å (of which 1 Si is now 2.87 Å away), and lies 1.6 Å off the site. At a charge of 0 the defect has the localised electron. 36% of its orbital is on one Si, with 18% on one F and 26% in all on two O nearby. The Si's 3 bonds to O, of 1.56 to 1.61 Å, lengthen by between 0.04 and 0.09 Å, and its bond to F, of 1.66 Å, lengthens by 0.50 Å. The Si moves 0.31 Å relative to those neighbours.", "The following capture's numbers are only for information, and aren't settled, since the energy of one of its two charges isn't. At a charge of 0 the defect can capture a hole from the valence-band top, which frees 4.85 eV. The atoms then move, by 5.9 amu^½ Å in mass-weighted distance, and give 3.54 eV to phonons, so the emission peaks at 1.31 eV. Of that relaxation, 0.42 eV is the correction for the cell's size, mostly for the ions' polarisation beyond it. The motion and its forces are only those within the cell. By the forces that set off that motion, the phonons' mean energy is 51 meV, and so the Huang–Rhys factor is 69. That makes the band 1.00 eV wide at half its height in the cold, and 1.15 eV at 300 K. The two states' parabolas cross 0.12 eV up, which is the classical barrier to capture without light. Any error in HSE06's gap passes into these energies.", "At a charge of 0 the electron is loosely trapped. In our tests such ones came out up to 1.1 eV deeper than in HSE06, so that charge's energy and levels aren't settled.", "These numbers aren't settled, and are only for information. The charges that came out stable are +1, 0 and −1. With the Fermi level at the valence-band top, the formation energy came out at 2.67 eV at a charge of 0. A localised carrier's energy is from an orbital of the distorted cell without it, and moves with its band edge from r²SCAN to HSE06. Counted from the valence-band top, the runs put the level (+1/0) at 4.85 eV and the level (0/−1) at 5.56 eV.", "F₂, H₂ and O₂ are taken as no richer than at 1000 K and 1 bar, and all else is at 0 K. With the Fermi level less than 2.18 eV above the valence-band top its energy is below zero, so it would form until it had pushed the Fermi level back.", "Only the nearest neighbours are listed, so longer bonds may be left out. HSE06 often makes so wide a gap too narrow, by a few tenths of an eV or, in the widest, by over 2 eV, so levels may lie further from one edge or both than is given, and one just inside the true gap may be missed. The edges' error also passes into the formation energies of charged states, and of those with a shallow or localised carrier."], "on_the_method": {"known_error": "Twenty donors' levels were 0.15 eV from measured ones on average, but the seven deeper than 0.1 eV were 0.4 off and the worst 1.4; formation energies were 0.5 eV off for Schottky and Frenkel pairs, nearly all in halides, and a like calculation of neutral oxygen vacancies was 0.8 eV off."}}, "run_times": {"this_property": ["Our DFT code, r²SCAN single point (76 atoms, 8 k-points): 34 s on 4 vCPUs (AMD EPYC).", "Our DFT code, HSE06 single point (76 atoms, 6 k-points): 3.7 min on 32 vCPUs (AMD EPYC).", "Our DFT code, r²SCAN single point with band energies (76 atoms, 45 k-points, bands at 4 k-points): 25 s on 16 vCPUs (AMD EPYC).", "Our DFT code, r²SCAN DFPT Γ-point phonons, permittivity and Born charges with their ground state (76 atoms, 8 k-points): 67 min on 16 vCPUs (AMD EPYC).", "pydefect, finite-size charge corrections, 15 runs: 2 to 5 s each on 4 vCPUs, summing to 47 s.", "Its runs, timed or not, include those on the perfect crystal, and any on an element, but not those behind its hull of competing phases."]}}